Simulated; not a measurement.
{"formula": "K3BAs2", "space_group": "C2/c", "property": "relaxed structure and formation energy", "method": {"name": "r²SCAN+rVV10", "program": "dft", "known_error": "On compounds with a large volume per atom in our tests, it missed measured formation enthalpies by 0.06 eV per atom and volumes by 1.7% on average. Its competing phases and elements may have used one too. Put on one zero, their energies agreed within 0.13 meV per atom in nine of ten, but about one magnetic run in fifty ended in another state."}, "notes": ["A learned potential took the relaxation's first steps, and DFT finished it. No distortion of lower symmetry was looked for, except any that an order of spins or orbitals brings, so the crystal may be unstable against one.", "The hull is built from a list of measured and predicted phases of these elements, in the same method. Most of those were relaxed by a learned potential and then loosely by DFT, which in a few left the potential's cell as it was.", "A label such as K1 counts that element's sites, in the structure's order.", "Our list of phases has no other structure of this formula, so none was compared.", "The gap in r²SCAN+rVV10 is typically 20 to 30% too narrow, by our tests."], "values": {"formation_energy_eV_per_atom": -0.496, "energy_above_hull_meV_per_atom": 0, "cohesive_energy_eV_per_atom": 3.03, "band_gap_eV": 1.82, "gap_is_direct": false, "least_direct_gap_eV": 2.01, "density_g_per_cm3": 2.54, "volume_Å3_per_atom": 30.3, "magnetic_order": "none", "dimensions_of_bonding": 3, "is_polar": false, "nearest_neighbours_Å": {"B–As": 1.87, "K–B": 3.08}, "neighbours": {"K1": "1 B at 3.27 Å, 6 As (2 at 3.41, 2 at 3.46 and 2 at 3.80 Å) and 6 K (2 at 3.48, 2 at 4.21 and 2 at 4.30 Å)", "K2": "2 B at 3.08 and 3.32 Å, 5 As at 3.34 to 3.58 Å and 5 K (2 at 3.48 to 3.63 and 3 at 4.09 to 4.30 Å) [1 more As at 4.07 Å]", "B": "2 As at 1.87 Å (177° apart) and 5 K (2 at 3.08, 1 at 3.27 and 2 at 3.32 Å)", "As": "1 B at 1.87 Å and 8 K at 3.34 to 3.80 Å"}, "lowest_mixture_of_other_formulas": [{"formula": "K5As4", "space_group": "C2/m", "share_of_atoms": 0.536, "formation_energy_eV_per_atom": -0.586, "structure_is_from": "the Materials Project"}, {"formula": "K3As", "space_group": "P6_3/mmc", "share_of_atoms": 0.27, "formation_energy_eV_per_atom": -0.468, "structure_is_from": "the Materials Project"}, {"formula": "B6As", "space_group": "R-3m", "share_of_atoms": 0.194, "formation_energy_eV_per_atom": -0.211, "structure_is_from": "the Materials Project"}], "energy_above_that_mixture_meV_per_atom": -15}, "measured": ["Measured: density 2.468 g/cm³ (monoclinic, calculated from X-ray cell).", "Measured: density 2.464 g/cm³ (monoclinic, calculated from X-ray cell)."], "structure": {"cell": {"a": 9.483, "b": 8.987, "c": 9.194, "beta": 111.88}, "sites": [["K", "4e", 0, 0.1475, 0.25], ["K", "8f", 0.2025, 0.4467, 0.982], ["B", "4e", 0, 0.7838, 0.25], ["As", "8f", 0.1324, 0.2214, 0.6424]], "relaxed_in": "r²SCAN+rVV10", "before_relaxation": {"source": "a calculated one from the Materials Project", "space_group": "C2/c", "cell": {"a": 9.817, "b": 9.177, "c": 9.154, "beta": 110.84}, "sites": [["K", "4e", 0, 0.1434, 0.25], ["K", "8f", 0.1981, 0.4468, 0.9798], ["B", "4e", 0, 0.7841, 0.25], ["As", "8f", 0.1358, 0.2214, 0.6465]]}}, "notes_on_the_results": {"notes": ["The formation energy is relative to bcc K, α-rhombohedral B and grey As.", "The relaxed crystal is itself among the listed phases, one from the Materials Project, and the Materials Project or the COD lists a sample in its space group.", "No moments survive from a start with parallel spins.", "The band gap is indirect, from the zone-boundary point k = (0, 1, 0) to a point near k = (0.58, 0, −0.45). The least direct gap lies at a point near k = (0.57, 0, −0.48). Here k is in the reciprocal axes of the conventional cell."]}, "run_times": {"relaxation_and_ground_state": ["r²SCAN+rVV10 single point (12 atoms, 32 k-points, spin-polarised): 18 s on 4 vCPUs (AMD EPYC).", "r²SCAN+rVV10 single point (12 atoms, 128 k-points): 9 s on 16 vCPUs (AMD EPYC).", "r²SCAN+rVV10 relaxation (12 atoms, 32 k-points, 5 steps): 7 s on 16 vCPUs (AMD EPYC).", "r²SCAN+rVV10 single point with band energies (12 atoms, 32 k-points, bands at 72 k-points): 12 s on 16 vCPUs (AMD EPYC).", "r²SCAN+rVV10 single point with band energies, 2 runs (12 atoms, 32 k-points): 12 s (bands at 21 k-points) and 15 s (bands at 15 k-points) on 4 vCPUs (AMD EPYC).", "Together these used 10 vCPU-minutes."]}}